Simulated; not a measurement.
{"material": "amorphous As₄₆S₅₄", "family": "chalcogenide glasses", "design": {"Ge": 0, "As": 46, "Sb": 0, "Si": 0, "Ga": 0, "chalcogens": {"S": 100}}, "nominal_atomic_percent": {"As": 46, "S": 54.0}, "method": "A learned potential (a NEP fitted to r²SCAN-D3) cooled 16 melts of about 400 atoms from 1400 K at 0.5 K/ps in LAMMPS. The melts were cooled under 0.1 GPa, which was then released. The densities and neighbours are the potential's, at 300 K, over the 16 that stayed amorphous. The mean coordination counts an atom's neighbours, which lie within 1.18 times the sum of the covalent radii. The neighbours are counted in the same way. The rest are means over small cells, which the potential quenched faster. r²SCAN-D3 in the DFT code relaxed the atoms without spin, in a cell whose volume the potential had set, and HSE06 was run on the result. A gap lies between a cell's highest filled and lowest empty levels at Γ. The gap without tail states leaves about four orbitals per hundred atoms out of each band. The formation energy is from the elements' crystals, with no correction. The quench is many orders of magnitude faster than any real melt's, and the glass has no hydrogen or pores, so a deposited film may be denser or lighter. This composition may crystallise or unmix when it is really melted. In tests r²SCAN-D3 lowered the potential's resting cells by 20 to 75 meV/atom, so the potential's structures are approximate.", "check_against_measurements": {"summary": "This method's density was compared with 44 bulk chalcogenide glasses. It was 5% low on average and 12% low at worst, and a change between any two was off by 4.4% (root mean square). Between like glasses of one series it did no better than keeping the volume of an atom constant. The error follows the composition, for a reason that is unchecked. Ge–As–Se glasses with at most 25% Ge and at least 60% Se were 6 to 10% too light and GeS₂ 12%, while selenides with 33 to 40% Ge were within 2%, glasses with Ga within about 3%, and tellurides 0 to 5% too light. The number density is the same quantity over the known mean mass, so it has the same errors. No deposited film was compared, and nor was any gap, formation energy or coordination number.", "properties": {"density": {"bar": "met", "least_change_taken_as_resolved": "13%"}, "number density": {"bar": "met", "least_change_taken_as_resolved": "13%"}}}, "density_g_per_cm3": {"mean": 3.102, "standard_error": 0.007}, "atoms_per_nm3": {"mean": 36.075, "standard_error": 0.077}, "mean_coordination": {"mean": 2.463, "standard_error": 0.001}, "formation_energy_ev_per_atom": {"mean": -0.052, "standard_error": 0.002}, "r2scan_gap_ev": {"mean": 1.46, "standard_error": 0.088}, "r2scan_gap_without_tail_states_ev": {"mean": 1.986, "standard_error": 0.04}, "hse06_gap_ev": {"mean": 1.97, "standard_error": 0.098}, "hse06_gap_without_tail_states_ev": {"mean": 2.546, "standard_error": 0.039}, "each_glass_density_g_per_cm3": [3.062, 3.104, 3.097, 3.098, 3.097, 3.093, 3.045, 3.115, 3.136, 3.097, 3.106, 3.088, 3.142, 3.122, 3.083, 3.142], "neighbours": {"As": {"As": {"number": 0.664, "distance_angstrom": 2.543}, "S": {"number": 2.338, "distance_angstrom": 2.285}}, "S": {"As": {"number": 1.992, "distance_angstrom": 2.285}, "S": {"number": 0.013, "distance_angstrom": 2.055}}}, "small_cells": {"asked": 6, "relaxed": 6, "with_hse06": 6, "whose_relaxation_ended_early": 0, "with_crystalline_order": 0}, "run_times": ["a learned potential's quench at 0.5 K/ps in LAMMPS, 4 melts to a run, 4 runs (400 atoms): 5,099 to 9,292 s each on 4 vCPUs (AMD EPYC, Intel Xeon).", "a learned potential's quench of 6 small cells in LAMMPS (78 atoms): 336 s on 4 vCPUs (AMD EPYC).", "r²SCAN-D3 relaxation, 6 runs (78 to 79 atoms): 107 to 542 s each on 16 vCPUs (AMD EPYC).", "r²SCAN-D3 single point, 6 runs (78 to 79 atoms): 10 to 16 s each on 16 vCPUs (AMD EPYC).", "HSE06 single point, 6 runs (78 to 79 atoms): 18 to 38 s each on 16 vCPUs (AMD EPYC, Intel Xeon)."]}